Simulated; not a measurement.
{"formula": "NiFe2Ti3(PO4)6", "space_group": "P1", "property": "electric field gradients and quadrupole couplings", "method": {"name": "r²SCAN+U (U = 2.4 eV on Ni, 2.5 eV on Fe and 1.4 eV on Ti)", "program": "our DFT code", "known_error": "In our tests on 74 crystals, none a known magnet or with a U, 83 quadrupole couplings lay typically 10% from the measured ones, but small ones can be far off, and in four salts with nearly degenerate d orbitals Fe's Mössbauer splittings were mostly 1.6 to 3 times too large."}, "notes": ["The gradients are for atoms at rest. Vzz is the tensor's principal value of largest size. A coupling is the size of eQVzz/h, for the isotope's tabulated quadrupole moment Q (Stone, IAEA, INDC(NDS)-0833, 2021). A site's number counts its element's sites in the structure's order.", "The gradient at Ni is less sure than the known error says. In our repeats of gradients over 0.3 × 10²¹ V/m² that passed our other checks, our DFT code's and VASP's sizes differed by over a quarter at 17 of 48 sites of Ni and 12 of 44 of Ir, against 4% of all others.", "The gradients are those of the magnetic state, whose order, uneven filling of the orbitals or slight distortion can give a site a gradient or an asymmetry that the structure's symmetry forbids. Where it makes a site's atoms differ, the largest is given. An NQR line leaves out the hyperfine field of that order, which would split it.", "The remaining notes are on the crystal's structure and ground state.", "In our tests on oxides, the gap in r²SCAN with a U missed measured ones by 0.5 eV on average, and was about as often too wide as too narrow.", "r²SCAN+U can choose the wrong magnetic order, or give one to a crystal that really has none.", "With a U, an order of the d orbitals can distort a crystal far more than it really does."], "caution": "Some of these results are doubtful; see the notes after them.", "values": {"sites": {"Ni": {"Vzz_1e21_V_per_m2": -1.05, "asymmetry": 0.85, "isotope": "61Ni", "quadrupole_coupling_size_MHz": 4.09, "highest_NQR_line_MHz": 2.28}, "Fe1": {"Vzz_1e21_V_per_m2": 21.5, "asymmetry": 0.44}, "Fe2": {"Vzz_1e21_V_per_m2": 21.9, "asymmetry": 0.42}, "Ti1": {"Vzz_1e21_V_per_m2": -0.81, "asymmetry": 0.87, "Vzz_axis": "towards a neighbouring O", "isotope": "49Ti", "quadrupole_coupling_size_MHz": 4.82, "highest_NQR_line_MHz": 0.949}, "Ti2": {"Vzz_1e21_V_per_m2": 0.87, "asymmetry": 0.8, "Vzz_axis": "at 26° to its shortest bond (to O)", "isotope": "49Ti", "quadrupole_coupling_size_MHz": 5.22, "highest_NQR_line_MHz": 1.04}, "Ti3": {"Vzz_1e21_V_per_m2": 0.82, "asymmetry": 0.91, "Vzz_axis": "at 13° to its shortest bond (to O)", "isotope": "49Ti", "quadrupole_coupling_size_MHz": 4.89, "highest_NQR_line_MHz": 0.955}, "P1": {"Vzz_1e21_V_per_m2": -2.25, "asymmetry": 0.76}, "P2": {"Vzz_1e21_V_per_m2": -3.55, "asymmetry": 0.2}, "P3": {"Vzz_1e21_V_per_m2": -2.51, "asymmetry": 0.74}, "P4": {"Vzz_1e21_V_per_m2": -3.58, "asymmetry": 0.26}, "P5": {"Vzz_1e21_V_per_m2": -2.51, "asymmetry": 0.72}, "P6": {"Vzz_1e21_V_per_m2": -3.54, "asymmetry": 0.24}, "O1": {"Vzz_1e21_V_per_m2": 9.84, "asymmetry": 0.04, "isotope": "17O", "quadrupole_coupling_size_MHz": 6.09, "highest_NQR_line_MHz": 1.83}, "O2": {"Vzz_1e21_V_per_m2": 9.39, "asymmetry": 0.58, "isotope": "17O", "quadrupole_coupling_size_MHz": 5.81, "highest_NQR_line_MHz": 1.65}, "O3": {"Vzz_1e21_V_per_m2": 9.87, "asymmetry": 0.48, "isotope": "17O", "quadrupole_coupling_size_MHz": 6.11, "highest_NQR_line_MHz": 1.76}, "O4": {"Vzz_1e21_V_per_m2": 9.99, "asymmetry": 0.1, "isotope": "17O", "quadrupole_coupling_size_MHz": 6.19, "highest_NQR_line_MHz": 1.85}, "O5": {"Vzz_1e21_V_per_m2": 9.48, "asymmetry": 0.19, "isotope": "17O", "quadrupole_coupling_size_MHz": 5.87, "highest_NQR_line_MHz": 1.75}, "O6": {"Vzz_1e21_V_per_m2": 9.52, "asymmetry": 0.63, "isotope": "17O", "quadrupole_coupling_size_MHz": 5.89, "highest_NQR_line_MHz": 1.66}, "O7": {"Vzz_1e21_V_per_m2": 9.68, "asymmetry": 0.47, "isotope": "17O", "quadrupole_coupling_size_MHz": 5.99, "highest_NQR_line_MHz": 1.73}, "O8": {"Vzz_1e21_V_per_m2": 9.6, "asymmetry": 0.06, "isotope": "17O", "quadrupole_coupling_size_MHz": 5.94, "highest_NQR_line_MHz": 1.78}, "O9": {"Vzz_1e21_V_per_m2": 9.95, "asymmetry": 0.1, "isotope": "17O", "quadrupole_coupling_size_MHz": 6.16, "highest_NQR_line_MHz": 1.84}, "O10": {"Vzz_1e21_V_per_m2": 9.62, "asymmetry": 0.61, "isotope": "17O", "quadrupole_coupling_size_MHz": 5.95, "highest_NQR_line_MHz": 1.68}, "O11": {"Vzz_1e21_V_per_m2": 9.43, "asymmetry": 0.61, "isotope": "17O", "quadrupole_coupling_size_MHz": 5.84, "highest_NQR_line_MHz": 1.65}, "O12": {"Vzz_1e21_V_per_m2": 9.47, "asymmetry": 0.07, "isotope": "17O", "quadrupole_coupling_size_MHz": 5.86, "highest_NQR_line_MHz": 1.76}, "O13": {"Vzz_1e21_V_per_m2": 9.87, "asymmetry": 0.11, "isotope": "17O", "quadrupole_coupling_size_MHz": 6.11, "highest_NQR_line_MHz": 1.83}, "O14": {"Vzz_1e21_V_per_m2": 9.39, "asymmetry": 0.69, "isotope": "17O", "quadrupole_coupling_size_MHz": 5.81, "highest_NQR_line_MHz": 1.62}, "O15": {"Vzz_1e21_V_per_m2": 9.51, "asymmetry": 0.55, "isotope": "17O", "quadrupole_coupling_size_MHz": 5.89, "highest_NQR_line_MHz": 1.68}, "O16": {"Vzz_1e21_V_per_m2": 9.57, "asymmetry": 0.05, "isotope": "17O", "quadrupole_coupling_size_MHz": 5.93, "highest_NQR_line_MHz": 1.78}, "O17": {"Vzz_1e21_V_per_m2": 9.78, "asymmetry": 0.04, "isotope": "17O", "quadrupole_coupling_size_MHz": 6.05, "highest_NQR_line_MHz": 1.82}, "O18": {"Vzz_1e21_V_per_m2": 9.36, "asymmetry": 0.67, "isotope": "17O", "quadrupole_coupling_size_MHz": 5.8, "highest_NQR_line_MHz": 1.62}, "O19": {"Vzz_1e21_V_per_m2": 9.49, "asymmetry": 0.56, "isotope": "17O", "quadrupole_coupling_size_MHz": 5.88, "highest_NQR_line_MHz": 1.67}, "O20": {"Vzz_1e21_V_per_m2": 9.4, "asymmetry": 0.2, "isotope": "17O", "quadrupole_coupling_size_MHz": 5.82, "highest_NQR_line_MHz": 1.73}, "O21": {"Vzz_1e21_V_per_m2": 9.72, "asymmetry": 0.05, "isotope": "17O", "quadrupole_coupling_size_MHz": 6.02, "highest_NQR_line_MHz": 1.8}, "O22": {"Vzz_1e21_V_per_m2": 9.71, "asymmetry": 0.5, "isotope": "17O", "quadrupole_coupling_size_MHz": 6.01, "highest_NQR_line_MHz": 1.73}, "O23": {"Vzz_1e21_V_per_m2": 9.48, "asymmetry": 0.73, "isotope": "17O", "quadrupole_coupling_size_MHz": 5.87, "highest_NQR_line_MHz": 1.62}, "O24": {"Vzz_1e21_V_per_m2": 9.41, "asymmetry": 0.16, "isotope": "17O", "quadrupole_coupling_size_MHz": 5.82, "highest_NQR_line_MHz": 1.74}}}, "structure": {"cell": {"a": 8.447, "b": 8.457, "c": 8.495, "alpha": 60.8, "beta": 60.77, "gamma": 60.93}, "sites": [["Ni", "1a", 0, 0, 0], ["Fe", "1a", 0.1383, 0.1367, 0.1398], ["Fe", "1a", 0.6386, 0.6394, 0.6402], ["Ti", "1a", 0.2832, 0.2815, 0.2845], ["Ti", "1a", 0.4967, 0.4949, 0.4957], ["Ti", "1a", 0.7851, 0.7857, 0.7881], ["P", "1a", 0.0958, 0.6821, 0.3935], ["P", "1a", 0.1859, 0.5987, 0.8945], ["P", "1a", 0.3919, 0.0956, 0.6844], ["P", "1a", 0.6005, 0.8929, 0.187], ["P", "1a", 0.6828, 0.3922, 0.0957], ["P", "1a", 0.8932, 0.1852, 0.6004], ["O", "1a", 0.0222, 0.6445, 0.8279], ["O", "1a", 0.0564, 0.1927, 0.404], ["O", "1a", 0.0957, 0.8743, 0.2372], ["O", "1a", 0.1409, 0.5203, 0.3274], ["O", "1a", 0.1573, 0.7519, 0.9532], ["O", "1a", 0.1937, 0.4, 0.055], ["O", "1a", 0.2327, 0.0947, 0.8738], ["O", "1a", 0.2505, 0.6215, 0.4761], ["O", "1a", 0.3301, 0.1408, 0.5197], ["O", "1a", 0.3839, 0.5693, 0.7323], ["O", "1a", 0.402, 0.053, 0.1969], ["O", "1a", 0.4731, 0.251, 0.6266], ["O", "1a", 0.5207, 0.3271, 0.1381], ["O", "1a", 0.5525, 0.899, 0.7], ["O", "1a", 0.5693, 0.7292, 0.3819], ["O", "1a", 0.6212, 0.471, 0.2533], ["O", "1a", 0.6471, 0.8289, 0.0219], ["O", "1a", 0.6945, 0.5562, 0.9018], ["O", "1a", 0.7328, 0.3827, 0.5662], ["O", "1a", 0.7543, 0.9496, 0.1615], ["O", "1a", 0.8281, 0.021, 0.6444], ["O", "1a", 0.8754, 0.2372, 0.0911], ["O", "1a", 0.898, 0.6953, 0.5537], ["O", "1a", 0.9485, 0.1573, 0.7552]], "relaxed_in": "r²SCAN+U (U = 2.4 eV on Ni, 2.5 eV on Fe and 1.4 eV on Ti)", "starting_structure": "a calculated one from the Materials Project"}, "ground_state": {"method": "r²SCAN+U", "program": "our DFT code", "energy_above_hull_meV_per_atom": 18, "magnetic_order": "ferrimagnetic", "kind_of_order_is_decided_in_this_method": false}, "notes_on_the_results": {"notes": ["Where the asymmetry is near 1, Vzz's sign and axis say little.", "The remaining notes are on the crystal's structure and ground state.", "The crystal's structure is within 0.1 Å of space group R3.", "The crystal's relaxation began in space group R3 with 36 atoms in the primitive cell, and didn't keep that symmetry.", "The magnetic order is undecided, since the lowest states are too close to rank with confidence.", "The electrons with a U may settle in several states, and this is the lowest that a search found in this cell."]}, "run_times": {"this_property": ["Our DFT code, r²SCAN+U single point with electric field gradients (36 atoms, 144 k-points, spin-polarised): 5.1 min on 16 vCPUs (AMD EPYC)."]}}